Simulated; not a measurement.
{"formula": "Ni4Rh4Ga", "space_group": "I4/mmm", "property": "magnetic ground state among collinear orders", "method": {"name": "r²SCAN", "program": "dft", "known_error": "On metals of V to Ni other than oxides and halides in our tests, it told rightly whether a magnet has a net moment or is an antiferromagnet in 82 of 96, made strong magnets' net moments 14% too large on average, and gave moments to 13 of 22 that have no magnetic order. Its competing phases and elements may have used any of our builds. Put on one zero, their energies agreed within 0.13 meV per atom in nine of ten, but about one magnetic run in fifty ended in another state."}, "notes": ["The moments are spins alone, and a site's is that within a sphere whose radius is about 0.4 of its atom's shortest bond.", "Moments that are too large can reverse the polarisation's sign, as they do in iron.", "In our tests r²SCAN made most magnetic metals' net moments too large, a few by over half. A weak moment can be several times too large, and even a large one may not be real."], "caution": "Some of these results are doubtful; see the notes after them.", "values": {"magnetic_order": "ferromagnetic", "kind_of_order_is_decided_in_this_method": false, "net_moment_μB_per_formula_unit": 4.35, "magnetisation_T": 0.45, "site_moments_μB": {"Ni": 0.68, "Rh": 0.48}, "spin_polarisation_at_fermi_level_percent": -23, "list_of_orders": [{"order": "parallel spins", "energy_meV_per_magnetic_atom": 0}, {"order": "spins opposed in half of the Ni–Rh pairs at 2.57 Å and 1/4 of the Ni–Ni pairs at 2.59 Å (0.2 μB on Rh)", "energy_meV_per_magnetic_atom": 1.6}, {"order": "spins opposed in half of the Ni–Ni pairs at 2.59 Å (0.4 μB on Ni and no moment on Rh)", "energy_meV_per_magnetic_atom": 11.1}]}, "structure": {"cell": {"a": 7.736, "c": 3.732}, "sites": [["Ni", "8h", 0.332, 0.332, 0], ["Rh", "8i", 0.3271, 0, 0], ["Ga", "2a", 0, 0, 0]], "relaxed_in": "r²SCAN", "starting_structure": "a calculated one from the Alexandria database"}, "ground_state": {"method": "r²SCAN", "program": "dft", "energy_above_hull_meV_per_atom": 87}, "notes_on_the_results": {"notes": ["By their coarse meshes of k-points, the list's energies can be several meV off.", "The polarisation is averaged over about 0.1 eV, and is negative since it favours the minority spin.", "The magnetic order is undecided, since the lowest states are too close to rank with confidence. One of them has opposed spins and no net moment, and the values are for another.", "This is the lowest state found from 33 collinear starts. The list's distances and energies, per Ni or Rh atom, are from rougher runs with fewer k-points, on the structure relaxed from parallel spins. With the two compared states relaxed and with the full k-points, the best other state lies 1.2 meV per Ni or Rh atom higher. The list leaves out further states, from +13.4 up."]}}